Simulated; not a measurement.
{"formula": "Sr3Au", "space_group": "P4/mmm", "property": "relaxed structure and formation energy", "method": {"name": "r²SCAN", "program": "dft", "known_error": "On alloys and other crystals with few anions or none in our tests, it missed measured formation enthalpies by 0.05 eV per atom and volumes by 1.5% on average. Its competing phases and elements may have used any of our builds. Put on one zero, their energies agreed within 0.13 meV per atom in nine of ten, but about one magnetic run in fifty ended in another state."}, "notes": ["A learned potential took the relaxation's first steps, and DFT finished it. No distortion of lower symmetry was looked for, except any that an order of spins or orbitals brings, so the crystal may be unstable against one.", "In our tests the cohesive energies of 22 transition metals missed by 0.4 eV per atom on average, and a compound carries its elements' errors in proportion.", "The states at the Fermi level are averaged over about 0.1 eV.", "A label such as Sr1 counts that element's sites, in the structure's order.", "The formation energy is relative to fcc Sr (ferromagnetic in r²SCAN, unlike the real metal; the moments lower that metal by about 8 meV per Sr atom) and fcc Au."], "values": {"formation_energy_eV_per_atom": -0.398, "cohesive_energy_eV_per_atom": 2.6, "band_gap_eV": 0.0, "states_at_fermi_level_per_eV_per_atom": 0.55, "unenhanced_sommerfeld_coefficient_mJ_per_K2_per_mol_of_atoms": 1.29, "density_g_per_cm3": 4.73, "volume_Å3_per_atom": 40.38, "magnetic_order": "antiferromagnetic", "kind_of_order_is_decided_in_this_method": true, "net_moment_μB_per_formula_unit": 0.0, "dimensions_of_bonding": 3, "is_polar": false, "nearest_neighbours_Å": {"Sr–Au": 3.32, "Sr–Sr": 3.62}, "neighbours": {"Sr1": "12 Sr (4 at 3.93 and 8 at 4.41 Å) [distorted cuboctahedron]", "Sr2": "4 Au at 3.32 Å and 9 Sr (1 at 3.62, 4 at 3.93 and 4 at 4.41 Å)", "Au": "8 Sr at 3.32 Å [cube]"}, "shortest_distances_of_other_pairs_Å": {"Au–Au": 3.93}, "energy_above_hull_meV_per_atom": null}, "structure": {"cell": {"a": 3.93, "c": 10.458}, "sites": [["Sr", "1a", 0, 0, 0], ["Sr", "2h", 0.5, 0.5, 0.3271], ["Au", "1b", 0, 0, 0.5]], "relaxed_in": "r²SCAN", "before_relaxation": {"source": "a calculated one from the Alexandria database", "space_group": "P4/mmm", "cell": {"a": 3.962, "c": 10.265}, "sites": [["Sr", "1a", 0, 0, 0], ["Sr", "2h", 0.5, 0.5, 0.3225], ["Au", "1b", 0, 0, 0.5]]}}, "notes_on_the_results": {"notes": ["The energy above the hull has no value, since the competing phases weren't searched for spins that no one atom holds, which could lower them too. Nor were the elements, so the formation energy may be too low. The crystal's state without spin lies at least 58 meV per atom above the hull, by our list of measured and predicted phases in the same method, and perhaps much more. Another structure of this formula, one built by analogy with a form of Eu₃Au, in space group Pnma, lies 53 meV per atom below the crystal's state without spin.", "The spin density's absolute value adds up to 1.14 μB per formula unit, and the moments within atomic spheres, without their signs, to 0.04. Before it's relaxed, this state lies 6.7 meV per atom below the one without spin. DFT often gives a metal weak moments that the real one lacks, so this one's may not be real.", "Its bands and formation energy have no values with spin–orbit coupling, since the run with it ended with other moments than the run without, which may or may not be the coupling's doing. Those runs have no gap, with the coupling or without it."]}, "run_times": {"relaxation_and_ground_state": ["The learned potential PET-MAD, first guess at the structure, which DFT may not use (4 atoms): 8 s on 4 vCPUs (AMD EPYC).", "r²SCAN single point, 3 runs (4 atoms): from 9 s (196 k-points, light settings) to 14 s (196 k-points, spin-polarised, light settings) on 4 vCPUs (Intel Xeon), summing to 34 s.", "r²SCAN relaxation, 2 runs (4 atoms, 256 k-points, spin-polarised, 5 steps): 50 to 83 s each on 4 vCPUs (Intel Xeon).", "r²SCAN relaxation (4 atoms, 1,296 k-points, 4 steps): 14 s on 16 vCPUs (Intel Xeon).", "r²SCAN single point, 16 runs: from 9 s (4 atoms, 128 k-points, light settings) to 1.8 min (4 atoms, 1,296 k-points, spin-polarised) on 4 vCPUs (Intel Xeon), summing to 8.6 min.", "r²SCAN relaxation (4 atoms, 1,296 k-points, spin-polarised, 4 steps): 2.1 min on 4 vCPUs (Intel Xeon).", "r²SCAN single point with band energies (4 atoms, 1,296 k-points, bands at 149 k-points, spin-polarised): 1.8 min on 4 vCPUs (Intel Xeon).", "r²SCAN single point with density of states (4 atoms, 972 k-points, spin-polarised): 68 s on 4 vCPUs (Intel Xeon).", "r²SCAN+SOC single point with density of states (4 atoms, 972 k-points): 11 min on 4 vCPUs (Intel Xeon).", "Together these used 1.9 vCPU-hours."]}}